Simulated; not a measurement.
{"formula": "CaFe3Si2O8(OH)", "space_group": "Pnma", "property": "relaxed structure and formation energy", "method": {"name": "r²SCAN+U (U = 2.5 eV on Fe)", "program": "dft", "known_error": "On oxides and halides with a U in our tests, it missed measured formation enthalpies by 0.03 eV per atom and volumes by 1% on average. Its competing phases and elements may have used any of our builds. Put on one zero, their energies agreed within 0.13 meV per atom in nine of ten, but about one magnetic run in fifty ended in another state."}, "notes": ["A learned potential took the relaxation's first steps, and DFT finished it. No distortion of lower symmetry was looked for, except any that an order of spins or orbitals brings, so the crystal may be unstable against one.", "The hull is built from a list of measured and predicted phases of these elements, in the same method. Most of those were relaxed by a learned potential and then loosely by DFT, which in a few left the potential's cell as it was.", "The energies of the metals with a U, and of O₂, F₂ and Cl₂, each have a shift that is fitted to measured formation enthalpies.", "A label such as Fe1 counts that element's sites, in the structure's order.", "Our list of phases has no other structure of this formula, so none was compared.", "In our tests on oxides, the gap in r²SCAN with a U missed measured ones by 0.5 eV on average, and was about as often too wide as too narrow.", "r²SCAN+U can choose the wrong magnetic order, or give one to a crystal that really has none."], "caution": "Some of these results are doubtful; see the notes after them.", "values": {"formation_energy_eV_per_atom": -2.404, "energy_above_hull_meV_per_atom": 0, "band_gap_eV": 0.93, "gap_is_direct": true, "least_direct_gap_eV": 0.93, "density_g_per_cm3": 4.04, "volume_Å3_per_atom": 10.5, "magnetic_order": "antiferromagnetic", "kind_of_order_is_decided_in_this_method": true, "net_moment_μB_per_formula_unit": 0.0, "dimensions_of_bonding": 3, "is_polar": false, "nearest_neighbours_Å": {"H–O": 0.98, "Si–O": 1.6, "Fe–O": 1.96, "Ca–O": 2.3}, "neighbours": {"Ca": "7 O at 2.30 to 2.46 Å", "Fe1": "6 O at 1.96 to 2.28 Å [FeO₆ octahedron, uneven bonds, angles 81 to 99°]", "Fe2": "6 O at 2.01 to 2.20 Å and 1 Fe at 2.72 Å [FeO₆ octahedron, angles 83 to 98°]", "H": "1 O at 0.98 Å, facing 1 O at 1.73 Å (O–H···O 170°)", "Si1 and Si2": "4 O at 1.60 to 1.66 Å [SiO₄ tetrahedron, angles 99 to 113°]", "O1": "2 Si at 1.65 and 1.66 Å (129° apart) and 1 Ca at 2.46 Å", "O2": "1 H at 0.98 Å, 2 Fe at 2.01 Å (Fe–O–Fe 101°) and 1 Ca at 2.30 Å", "O3, O6 and O7": "1 Si at 1.63 to 1.64 Å, 2 Fe at 2.04 to 2.28 Å and 1 Ca at 2.39 to 2.46 Å", "O4": "1 Si at 1.60 Å and 1 Fe at 1.96 Å (Si–O–Fe 133°)", "O5": "5 Fe (2 at 2.05, 1 at 2.10 and 2 at 2.20 Å)"}, "shortest_distances_of_other_pairs_Å": {"Si–Si": 2.99, "Ca–Si": 3.16, "Fe–Si": 3.25, "Ca–Fe": 3.35}, "lowest_mixture_of_other_formulas": [{"formula": "Ca3Fe2Si3O12", "space_group": "Ia-3d", "share_of_atoms": 0.417, "formation_energy_eV_per_atom": -2.969, "structure_is_from": "the Materials Project"}, {"formula": "Fe7Si3O10(OH)8", "space_group": "P1", "share_of_atoms": 0.281, "formation_energy_eV_per_atom": -1.815, "structure_is_from": "the Materials Project"}, {"formula": "Fe2SiO4", "space_group": "Pnma", "share_of_atoms": 0.273, "formation_energy_eV_per_atom": -2.203, "structure_is_from": "the Materials Project"}, {"formula": "Fe3O4", "space_group": "Imma", "share_of_atoms": 0.027, "formation_energy_eV_per_atom": -1.65, "structure_is_from": "the Materials Project"}, {"formula": "Fe", "share_of_atoms": 0.001}], "energy_above_that_mixture_meV_per_atom": -9}, "measured": ["Measured: density 4.1 g/cm³ (ilvaite).", "Measured on CaFe3Si2HO9 (P21/c): volume 10.42 Å³/atom (138 K, diffraction)."], "structure": {"cell": {"a": 13.127, "b": 5.816, "c": 8.805}, "sites": [["Ca", "4c", 0.1875, 0.25, 0.1305], ["Fe", "4c", 0.4433, 0.25, 0.2582], ["Fe", "8d", 0.1107, 0.5165, 0.4483], ["H", "4c", 0.2704, 0.25, 0.432], ["Si", "4c", 0.1772, 0.25, 0.7716], ["Si", "4c", 0.459, 0.25, 0.6294], ["O", "4c", 0.0835, 0.25, 0.8983], ["O", "4c", 0.2009, 0.25, 0.3908], ["O", "4c", 0.2742, 0.25, 0.8896], ["O", "4c", 0.3992, 0.25, 0.4713], ["O", "4c", 0.4923, 0.25, 0.0307], ["O", "8d", 0.0656, 0.5173, 0.2267], ["O", "8d", 0.1698, 0.0166, 0.6693]], "relaxed_in": "r²SCAN+U (U = 2.5 eV on Fe)", "before_relaxation": {"source": "a calculated one from the Materials Project", "space_group": "Pnma", "cell": {"a": 13.178, "b": 5.915, "c": 8.909}, "sites": [["Ca", "4c", 0.1871, 0.25, 0.1307], ["Fe", "4c", 0.4414, 0.25, 0.2595], ["Fe", "8d", 0.11, 0.5109, 0.4493], ["H", "4c", 0.2718, 0.25, 0.4347], ["Si", "4c", 0.1791, 0.25, 0.7725], ["Si", "4c", 0.4594, 0.25, 0.6309], ["O", "4c", 0.0849, 0.25, 0.899], ["O", "4c", 0.2019, 0.25, 0.3905], ["O", "4c", 0.2765, 0.25, 0.8912], ["O", "4c", 0.3986, 0.25, 0.4739], ["O", "4c", 0.4909, 0.25, 0.0313], ["O", "8d", 0.0645, 0.517, 0.2274], ["O", "8d", 0.1708, 0.0181, 0.6701]]}}, "notes_on_the_results": {"notes": ["Through its 7 O, Ca shares edges with 6 Fe and 1 Si, and corners with 5 Si. Through its 6 O, Fe1 shares edges with 2 Ca and 4 Fe, and corners with 5 Si. Through its 6 O, Fe2 shares edges with 2 Ca and 5 Fe, and corners with 2 Fe (Fe–O–Fe 164°) and 3 Si. Through its 4 O, Si1 shares an edge with 1 Ca, and corners with 2 Ca, 6 Fe and 1 Si (Si–O–Si 129°). Through its 4 O, Si2 shares corners with 3 Ca, 5 Fe and 1 Si (Si–O–Si 129°).", "The formation energy is relative to fcc Ca, Fe's fitted energy, H₂ molecules, diamond Si and O₂'s fitted energy.", "The relaxed crystal is itself among the listed phases, one from the Materials Project, and the Materials Project or the COD lists a sample in its space group.", "The lowest calculated mixture of competing phases rests on the fitted energy of Fe, with which that metal's compounds are usually off by 0.1 eV for each of its atoms, and seldom by over 0.3. Alloys and other metal-rich compounds of Fe are left out in r²SCAN+U, and one of them might lower the mixture.", "Occupations of the d shells' natural orbitals, out of 1 for each spin, with U = 2.5 eV on Fe: Fe1, majority 1.00 × 4, 0.99 and minority 0.99, 0.13, 0.06, 0.04, 0.03; Fe2, majority 1.00 × 3, 0.99 × 2 and minority 0.55, 0.19, 0.15, 0.06, 0.05.", "The electrons with a U may settle in several states, and this is the lowest that a search found in this cell.", "The band gap is direct, at the zone-boundary point k = (0, 0.5, 0). The valence bands are as high at the zone-boundary point k = (0, 0.5, 0.5), to within 0.01 eV. Here k is in the reciprocal axes of the conventional cell."]}, "run_times": {"relaxation_and_ground_state": ["The learned potential PET-OMat, first guess at the structure, which DFT may not use (64 atoms): 10 s on 4 vCPUs (Intel Xeon).", "r²SCAN+U single point, 70 runs: from 17 s (64 atoms, 24 k-points, light settings) to 9.8 min (128 atoms, 12 k-points, spin-polarised, light settings) on 16 vCPUs (Intel Xeon), summing to 2.1 h.", "r²SCAN+U search for the lowest filling of the orbitals (64 atoms, 4 k-points, spin-polarised, light settings): 8.1 min on 16 vCPUs (Intel Xeon).", "r²SCAN+U search for the lowest filling of the orbitals (64 atoms, 4 k-points, spin-polarised, light settings): 3.0 min on 4 vCPUs (Intel Xeon).", "r²SCAN+U relaxation, 7 runs (64 atoms, 36 k-points, spin-polarised): from 91 s (8 steps) to 11 min (19 steps) on 16 vCPUs (Intel Xeon), summing to 33 min.", "r²SCAN+U single point with band energies, 2 runs (64 atoms, 60 k-points, spin-polarised): 4.7 min (bands at 29 k-points) and 5.4 min (bands at 69 k-points) on 16 vCPUs (Intel Xeon).", "Together these used 47 vCPU-hours."]}}